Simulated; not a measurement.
{"property": "capture of carriers at a defect's level", "host": "monoclinic HfO₂", "formula": "HfO2", "space_group": "P2_1/c", "defect": "C on a site of O next to Sr on a site of Hf", "symbol": "C_O–Sr_Hf", "level": "(+3/+2)", "lies_on": "site 2 of O's 2 kinds (3 Hf at a mean 2.08 Å in the crystal)", "method": "Every value is calculated by DFT, and not measured, in our plane-wave PAW DFT code. Each is under its method's name: the screened hybrid HSE06; DD-r²SCAN, which is r²SCAN with a share of 1/ε∞ = 0.22 of unscreened exact exchange; the middle-range hybrid HISS; or plain r²SCAN, whose gap is too narrow. The cell has 144 sites, on r²SCAN's lattice, with one mean-value k-point and smooth cutoffs centred on 510 eV (HSE06 and HISS) and 540 eV (DD-r²SCAN and r²SCAN). Each charge's start came from a search of many sites, shapes and spins in r²SCAN and HSE06, on an earlier build. HSE06 relaxed those starts. To find two states that a downhill path joins, one charge's structure is then given the other charge and relaxed. Each method relaxed both states at those spins, and followed each along the line through the minima, with closed shells kept unpolarised. Lower electronic states were searched for at both minima's structures, and not at the other points. The points take a looser SCF tolerance than the default, which moved a test's energy by under 0.2 meV. Where the carrier leaves its orbital on the defect, the difference of the two curves is extended as a straight line. Levels have Kumagai and Oba's correction (Phys. Rev. B 89, 195205), and count from that method's own band edges. The ions beyond the cell are added, as a second vibration that a point charge displaces, to the relaxation energies, Huang–Rhys factors, light, barriers and cross-sections. Cross-sections follow Alkauskas, Yan and Van de Walle (Phys. Rev. B 90, 075202), on each method's anharmonic curves. All take HSE06's electron–phonon coupling with the bands within 26 meV of the edge, uncorrected for the cell's charge, and a point charge's Sommerfeld factor at HSE06's harmonic mean mass. That analysis is by our own code. There is no spin–orbit coupling, dispersion term, vibrational entropy or narrowing of the gap by vibrations.", "lab_check": {"result": "This kind missed most of the marks that were set before it was compared with measurements. Only its levels passed. The figures are HSE06's, mostly for Si, Ge and GaN, and no gate oxide or silicon nitride was checked.", "levels": "Passed in HSE06 and DD-r²SCAN, and missed in the other two. 55 of 57 were found, and missed by 0.13 eV on average (10% of the gap), and by up to 0.67. DD-r²SCAN's missed by 0.13, HISS's by 0.18 and r²SCAN's by 0.28. Differences within a host missed by 0.14 eV, which is 90% of their mean size, though those over 0.2 eV had the right sign in 93% of pairs. The only three in oxides (Ga₂O₃ and ZnO) were all about 0.4 eV too shallow (34 to 71% of their depth). HSE06's gaps of GaN and AlN are 8% too narrow, and the other hybrids' 5 to 16% too wide. Oxides' gaps may be further off.", "relaxation_energies": "Missed. 20 were too large by 0.17 eV on average (53% of the measured mean), as an offset and not a factor, and the other hybrids' were larger still. In GaN about 0.07 eV of that comes from how the measured ones are defined. Changes within a host were good to 28%, and those over 0.1 eV had the right sign in 96% of pairs. Ten phonon energies were 37% too low, largely as they leave out the ions beyond the cell.", "light": "Missed. All 16 energies were too low, by 0.45 eV on average (17%; DD-r²SCAN's missed by 12% and HISS's by 11%) and by up to 1.3 in ZnO, though changes over 0.2 eV within a host all had the right sign. Ten widths in GaN were within 11% on average, but their order was unreliable.", "cross_sections": "Missed badly. 30 of 44 got a value. The 16 that release under three times their relaxation energy were off by a median factor of 10, and by up to 10⁵. The other 14 were off by a median factor of about 6,000, and by up to 10¹⁰ or more, nearly all too low, as were all 7 at attractive centres.", "barriers": "Missed. The cross-sections' own had a value for only 11, which missed by 0.02 eV on average, or as much as their size. Of the 16 classical barriers on the curves, 8 were under 0.1 eV, and the rest were 0.12 to 2.3 eV. So a high barrier or a small cross-section here doesn't show that the real capture is slow."}, "known_error": "A random sample, of 69 levels of 25 defects, was repeated in HSE06 in a cell about twice as large, at one k-point. In gaps over 2 eV the levels moved by 0.3% of the gap on average, the relaxation energies by 1.5% of their mean and the barriers by 5% of theirs. In narrower gaps those were 1.3%, 7% and 27%, the last mostly in a few cases. Cross-sections typically moved under twofold, but at worst by over 10⁵ (in Ge). By the later, fuller set of those repeats, about one in nine distances between the minima, and one in seven Huang–Rhys factors, moved by 10% or more. Searching 26 crossings in all coordinates changed their barriers by about 20% of their mean, and lowered 5 by over 0.1 eV. In a small cell, VASP's HSE06 repeated 172 sums of the two relaxation energies to 0.3% of their mean in the wider gaps, and to 0.5% in the narrower. In one more it ended in another electronic state, and was 55% higher. A barrier that rests on an extended curve is rough. Searching 61 defects again, with three times the random moves, found a lower state at 7 of their 183 stable charges (4%).", "definitions": "Q is the mass-weighted distance along the straight line from the higher charge's minimum (x = 0) to the lower's (x = 1). A charge's relaxation energy is its energy at the other's structure above its own minimum. Its phonon energy is from the cell's curvature along Q about that minimum, and its Huang–Rhys factor counts the phonons in its relaxation. A barrier on the curves is the least classical energy at which the two states meet, with the carrier at its band's edge. Tunnelling or a crossing off the line can make a real activation energy far lower, and a repulsive centre's field adds to it. Marcus's is (released − λ)²/4λ, for the mean relaxation energy λ, where the two are within twofold. A capture is inverted if it releases more than the final charge's relaxation energy. Light's energies are vertical ones, between the level and that band's edge. They're given where they lie in the gap and both charges keep the carrier on the defect, and don't show that it glows. A width is at half height, for a Gaussian. It takes one vibration along the line for all those in the cell, and so is narrower than they would give wherever soft and stiff ones both take part. A cross-section is for direct capture by many phonons alone, into one final structure, and is the coefficient over √(3kT/m), with the density-of-states mass. It leaves out capture through excited or hydrogen-like states, other vibrations, Auger capture and light, so a real one can be far larger. The carrier is taken to be in its band, though many oxides trap holes by themselves. A host's atom between the sites, with an empty site beside it, has sometimes just swung aside by about 1 Å, with its bonds whole. A small v is a vacancy.", "notes_with_values_in_HSE06_unless_they_name_another_method": ["In this host HSE06 traps a hole with no defect, about 0.11 eV from its band's edge. So a defect binds one only by as much as its level is deeper than that.", "Some of these results are doubtful; see the notes after them."], "band_gap_eV": {"HSE06": 5.72, "DD-r²SCAN": 6.58, "HISS": 6.58, "r²SCAN": 4.59}, "level_above_valence_band_eV": {"HSE06": 2.9, "DD-r²SCAN": 3.43, "HISS": 3.56, "r²SCAN": 1.09}, "distance_between_the_minima_u½Å": {"HSE06": 3.34, "DD-r²SCAN": 3.39, "HISS": 3.41, "r²SCAN": 8.33}, "longest_move_of_an_atom_Å": {"HSE06": 0.19, "DD-r²SCAN": 0.19, "HISS": 0.19, "r²SCAN": 0.76}, "part_of_each_relaxation_energy_from_ions_beyond_the_cell_eV": 0.28, "states": [{"charge": 3, "net_spin_μB": 1, "structure_in_HSE06": "One C lies between the sites, with 3 O at 1.35 to 1.38 Å, 2 Hf at 2.50 to 2.67 Å and 1 Sr at 2.75 Å. One Sr lies 0.42 Å from a 7-fold site of Hf, with 8 O at 2.24 to 3.00 Å and 1 C at 2.75 Å. A 3-fold site of O is empty, 3.35 Å from the C and 1.73 Å from the Sr. Those two atoms are 2.75 Å apart.", "relaxation_is_a_rough_one_from_an_extended_curve_in": "r²SCAN", "relaxation_energy_eV": {"HSE06": 1.81, "DD-r²SCAN": 1.92, "HISS": 1.97, "r²SCAN": 1.97}, "phonon_energy_meV": {"HSE06": 32, "DD-r²SCAN": 33, "HISS": 33, "r²SCAN": 54}, "Huang_Rhys_factor": {"HSE06": 51.0, "DD-r²SCAN": 53.0, "HISS": 54.0, "r²SCAN": 35.0}}, {"charge": 2, "net_spin_μB": 0, "structure_in_HSE06": "One C lies between the sites, with 3 O at 1.40 to 1.49 Å, 2 Hf at 2.32 to 2.60 Å and 1 Sr at 2.71 Å. One Sr lies 0.37 Å from a 7-fold site of Hf, with 7 O at 2.24 to 3.00 Å and 1 C at 2.71 Å. A 3-fold site of O is empty, 3.42 Å from the C and 1.77 Å from the Sr. Those two atoms are 2.71 Å apart.", "relaxation_energy_eV": {"HSE06": 1.67, "DD-r²SCAN": 1.75, "HISS": 1.82, "r²SCAN": 2.61}, "phonon_energy_meV": {"HSE06": 37, "DD-r²SCAN": 37, "HISS": 38, "r²SCAN": 24}, "Huang_Rhys_factor": {"HSE06": 41.0, "DD-r²SCAN": 43.0, "HISS": 44.0, "r²SCAN": 100.0}}], "electron_capture": {"reaction": "C_O–Sr_Hf(+3) + e⁻ → C_O–Sr_Hf(+2)", "centre": "attractive", "energy_released_eV": {"HSE06": 2.82, "DD-r²SCAN": 3.15, "HISS": 3.02, "r²SCAN": 3.49}, "Marcus's_barrier_eV": {"HSE06": 0.17, "DD-r²SCAN": 0.23, "HISS": 0.17, "r²SCAN": 0.16}, "emitted_light_eV": {"HSE06": 1.15, "DD-r²SCAN": 1.39, "HISS": 1.2, "r²SCAN": 0.89}, "its_width_at_0_K_eV": {"HSE06": 0.55, "DD-r²SCAN": 0.56, "HISS": 0.57, "r²SCAN": 0.42}, "absorbed_light_that_frees_the_carrier_eV": {"HSE06": 4.63, "DD-r²SCAN": 5.07, "HISS": 4.99}, "doubts_on_the_cross_section": "With the coupling at C_O–Sr_Hf(+3) instead, HSE06 gives 4.8e-19 cm². An attractive centre often captures much faster through its hydrogen-like states.", "direct_multiphonon_cross_section_at_300_K_cm²": {"HSE06": 1.1e-16, "DD-r²SCAN": 4.9e-18, "HISS": 1.1e-16}, "its_range_among_the_hybrids_in_decades": 1.4, "in_HSE06": {"coupling_eV_per_u½Å": 0.016, "coupling_taken_at": "C_O–Sr_Hf(+2)", "Sommerfeld_factor_at_300_K": 31.0, "coefficient_at_300_K_cm³_per_s": 1e-09, "cross_section_cm²": {"150 K": 5.2e-17, "450 K": 2.7e-16}, "its_activation_energy_near_300_K_eV": 0.05}}, "hole_capture": {"reaction": "C_O–Sr_Hf(+2) + h⁺ → C_O–Sr_Hf(+3)", "centre": "repulsive", "energy_released_eV": {"HSE06": 2.9, "DD-r²SCAN": 3.43, "HISS": 3.56, "r²SCAN": 1.09}, "barrier_rests_on_an_extended_curve_in": "r²SCAN", "Marcus's_barrier_eV": {"HSE06": 0.19, "DD-r²SCAN": 0.35, "HISS": 0.36, "r²SCAN": 0.16}, "emitted_light_eV": {"HSE06": 1.09, "DD-r²SCAN": 1.51, "HISS": 1.59}, "its_width_at_0_K_eV": {"HSE06": 0.64, "DD-r²SCAN": 0.66, "HISS": 0.67}, "absorbed_light_that_frees_the_carrier_eV": {"HSE06": 4.57, "DD-r²SCAN": 5.19, "HISS": 5.38, "r²SCAN": 3.7}, "no_cross_section": "No usable electron–phonon coupling was obtained."}, "agreement_between_methods": {"the_level_lies": {"in the gap's upper half": "HSE06, DD-r²SCAN and HISS", "in the gap's lower half": "r²SCAN"}, "the_lower_barrier_on_the_curves_is": {"the hole's": "HSE06, DD-r²SCAN and r²SCAN", "neither, within 0.05 eV or both too high": "HISS"}, "the_electron's_capture_is": {"inverted": "HSE06, DD-r²SCAN, HISS and r²SCAN"}, "the_hole's_capture_is": {"inverted": "HSE06, DD-r²SCAN and HISS", "not inverted": "r²SCAN"}, "range_of_λ_among_the_hybrids_as_percent_of_its_mean": 8}, "atoms_in_HSE06": {"orbital_that_takes_the_carrier": "By Löwdin's projections at x = 0.5 and one k-point, which can make like atoms differ, it has 46% on C1 (mostly p), 10% on Hf4 (mostly d), 8% on O2 (mostly p), 7% on O3 (mostly p) and 6% on O1 (mostly p), and 1% on the half of the atoms that is furthest from the defect.", "bonds_and_near_distances_that_change_most_Å_from_+3_to_+2": ["Hf4–C1 2.667 → 2.322", "Hf2–O2 2.357 → 2.169", "O8–Sr1 2.998 → 3.156", "Hf5–O8 2.609 → 2.462", "O3–C1 1.383 → 1.493", "O10–Hf4 2.105 → 2.212"], "columns": "atom | place at x = 0, in Å from the defect's middle | move to x = 1, in Å | moments at x = 0 and 1, in μB | Bader charges likewise", "nearest_atoms": ["C1 | 0.03 1.94 0.26 | -0.15 0.02 0.11 | 0.46 0.00 | 1.63 1.00", "Sr1 | -0.79 -0.62 -0.27 | -0.02 0.05 -0.01 | 0.01 0.00 | 1.61 1.61", "O1 | 0.37 1.34 -0.90 | -0.08 0.07 0.05 | 0.10 0.00 | -1.30 -1.30", "O2 | 0.15 1.11 1.33 | 0.12 -0.11 0.06 | 0.11 0.00 | -1.30 -1.26", "O3 | 0.53 3.23 0.28 | 0.04 0.06 0.04 | 0.10 0.00 | -1.28 -1.25", "O4 | 2.76 -1.75 0.81 | -0.02 0.01 0.00 | 0.00 0.00 | -1.42 -1.42", "O5 | -1.81 -1.90 -1.80 | 0.00 0.00 0.00 | 0.00 0.00 | -1.39 -1.39", "Hf1 | 2.06 -3.01 -0.79 | 0.00 0.00 0.00 | 0.00 0.00 | 2.73 2.73", "O6 | -2.25 -1.94 0.97 | 0.02 0.01 0.01 | 0.00 0.00 | -1.39 -1.39", "O7 | 1.03 -1.90 -2.24 | 0.00 -0.01 0.00 | 0.00 0.00 | -1.39 -1.40", "Hf2 | 1.66 -0.55 2.05 | -0.01 0.01 0.01 | 0.02 0.00 | 2.71 2.72", "O8 | 0.19 -1.85 2.28 | 0.04 -0.06 0.10 | 0.00 0.00 | -1.38 -1.39", "Hf3 | 2.25 2.38 -0.80 | -0.06 -0.01 0.05 | 0.02 0.00 | 2.73 2.74", "O9 | -2.04 0.84 -1.95 | -0.02 0.00 -0.01 | 0.00 0.00 | -1.39 -1.39", "Hf4 | -1.52 2.01 2.43 | 0.07 -0.01 -0.16 | 0.03 0.00 | 2.77 2.71", "O10 | -2.53 3.44 3.60 | 0.01 0.00 -0.03 | 0.00 0.00 | -1.39 -1.40", "Hf5 | 1.07 -2.81 4.54 | -0.01 0.02 -0.02 | 0.00 0.00 | 2.77 2.77"]}, "curves_in_HSE06": {"columns": "x | Q in u½Å | the cell's energy in eV above its own minimum, of C_O–Sr_Hf(+3) | of C_O–Sr_Hf(+2). Brackets mark a point that the curve leaves out, as one charge's electrons are changing their state there or before it, and a dash one that wasn't obtained.", "points": ["-1.49 | -4.98 | 2.587 | –", "-1.06 | -3.54 | 1.378 | (3.924)", "-0.67 | -2.24 | 0.582 | 2.982", "-0.31 | -1.04 | 0.130 | 2.120", "0.00 | 0.00 | 0.000 | 1.386", "0.25 | 0.84 | 0.090 | 0.846", "0.50 | 1.67 | 0.368 | 0.404", "0.75 | 2.51 | 0.846 | 0.108", "1.00 | 3.34 | 1.529 | 0.000", "1.29 | 4.31 | 2.578 | 0.164", "1.55 | 5.18 | (3.708) | 0.621", "1.81 | 6.04 | (4.639) | 1.422", "2.06 | 6.90 | – | 2.626"]}, "host_crystal": {"primitive_cell_Å": ["5.1136 0.0000 -0.0068", "0.0000 5.1816 0.0000", "-0.8647 0.0000 5.2237"], "supercell_matrix": [[-1, 2, -1], [1, 2, 1], [2, -1, -1]], "nearest_image_Å": 12.4, "means_over_directions_in_r²SCAN": {"optical_permittivity": 4.55, "static_permittivity": 17.6, "mean_longitudinal_optical_phonon_meV": 83}, "masses_of_one_band_and_valley_in_HSE06": {"electron": {"density_of_states": 1.6, "harmonic_mean": 1.3}, "hole": {"density_of_states": 3.1, "harmonic_mean": 2.7}}}, "notes_on_the_results": {"notes_with_values_in_HSE06_unless_they_name_another_method": ["In C_O–Sr_Hf(+3), C has left its site.", "C_O–Sr_Hf(+3) is never the lowest charge (a negative U), by at least 0.50 eV: +4 and +2 are equal at 2.41 eV from the valence band's edge.", "This C_O–Sr_Hf(+2) lies 0.99 eV above the lowest that was found at that charge, and so is metastable. The level between the two charges' lowest states is at 1.91 eV from the valence band's edge.", "In C_O–Sr_Hf(+2), C has left its site.", "In r²SCAN an atom ended over 0.25 Å from its start, so the values are for another structure than HSE06's.", "In r²SCAN an atom moves by over 0.6 Å, so one straight vibration describes the change only roughly."]}, "run_times": ["HSE06 relaxation and search for lower electronic states in our DFT code, 4 runs (144 atoms): 32 to 42 s each on one H100.", "HSE06 in our DFT code: both charges' relaxations, the points of both curves, and the searches for lower electronic states (144 atoms): 258 s on one H100.", "HSE06 relaxation of the perfect supercell, and band edges in the primitive cell, in our DFT code (144 atoms): 19 s on one H200.", "HSE06 electron–phonon couplings with the band edges in our DFT code (144 atoms): 154 s on one H100.", "DD-r²SCAN in our DFT code: both charges' relaxations, the points of both curves, and the searches for lower electronic states (144 atoms): 286 s on one H100.", "DD-r²SCAN relaxation of the perfect supercell, and band edges in the primitive cell, in our DFT code (144 atoms): 17 s on one H200.", "HISS in our DFT code: both charges' relaxations, the points of both curves, and the searches for lower electronic states (144 atoms): 375 s on one H100.", "HISS relaxation of the perfect supercell, and band edges in the primitive cell, in our DFT code (144 atoms): 49 s on one H200.", "r²SCAN in our DFT code: both charges' relaxations, the points of both curves, and the searches for lower electronic states (144 atoms): 1,888 s on 32 vCPUs (AMD EPYC 9755).", "r²SCAN relaxation of the perfect supercell, and band edges in the primitive cell, in our DFT code (144 atoms): 20 s on 32 vCPUs (AMD EPYC)."]}